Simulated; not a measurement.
{"series": "Ions by the loss of NCMe from MCp(CO)(NCMe), in the gas", "what_changes": "the central atom, M", "about": "These values are gathered from the members' own records, and the series may have further members that aren't given here. A pair of members is compared in the methods that have both. The methods disagree on it if two put it in opposite orders, each by more than any stated margin, and it's otherwise too close to tell if one is within that margin. Signs are counted likewise. A percentage is null where the mean size is within the margin. Agreement between methods doesn't show that they're right.", "quantities": [{"quantity": "the threshold at 0 K of dissociative ionisation, in eV", "methods_and_checks": ["A threshold is the least energy that an electron has to bring for the parts at rest, with no barrier or resonance calculated, and a negative one means that the step gives out energy. Single points in PySCF, in a triple-zeta basis with diffuse functions (quadruple zeta for CCSD(T)), on ωB97X-D3(BJ) structures, with a shared spin–orbit shift and, unless the value is vertical, zero-point energy. A member may never have been made. Each ion has the lowest form that any start reached. Other isomers weren't searched for, and may lie lower. The check that follows covers only the members that are marked as within it. On 16 measured thresholds of dissociative ionisation (of halomethanes, three hydrides and three carbonyls), ωB97M-V is off by a mean of 0.25 eV (2.1%), which passes the limit of 3% that was set beforehand, as do its trends."], "members": [{"member": "e⁻ + MnCp(CO)(NCMe) → MnCp(CO)⁺ + MeCN + 2 e⁻", "note": "MnCp(CO)(NCMe) has 1 further Mn–C contact at a bonding distance (2.03 Å). The methods disagree on the spin of MnCp(CO)(NCMe): the singlet is lower in B2GP-PLYP-D3(BJ), by up to 0.51 eV. The relaxed MnCp(CO)(NCMe) is taken as the triplet in every method. In the reference determinant of B2GP-PLYP-D3(BJ), MnCp(CO)(NCMe) is a mixture of spins (⟨S²⟩ is 2.78, against 2.00 for a pure triplet), which makes B2GP-PLYP-D3(BJ) less sure.", "ωB97M-V": 6.68, "PBE0-D3(BJ)": 6.88, "r²SCAN-D4": 7.64, "B2GP-PLYP-D3(BJ)": 6.65}, {"member": "e⁻ + CoCp(CO)(NCMe) → CoCp(CO)⁺ + MeCN + 2 e⁻", "note": "The methods disagree on the spin of CoCp(CO)⁺: the doublet is lower in r²SCAN-D4, by up to 0.11 eV. The relaxed CoCp(CO)⁺ is taken as the quartet in every method. The triplet of CoCp(CO)(NCMe) lies too close to its singlet to be sure of its spin.", "ωB97M-V": 7.56, "PBE0-D3(BJ)": 7.72, "r²SCAN-D4": 8.47, "B2GP-PLYP-D3(BJ)": 9.01}, {"member": "e⁻ + RhCp(CO)(NCMe) → RhCp(CO)⁺ + MeCN + 2 e⁻", "ωB97M-V": 7.99, "PBE0-D3(BJ)": 8.17, "r²SCAN-D4": 8.32, "B2GP-PLYP-D3(BJ)": 8.38}, {"member": "e⁻ + IrCp(CO)(NCMe) → IrCp(CO)⁺ + MeCN + 2 e⁻", "note": "IrCp(CO)(NCMe) has 1 further Ir–C contact at a bonding distance (2.06 Å).", "ωB97M-V": 8.6, "PBE0-D3(BJ)": 8.82, "r²SCAN-D4": 8.95, "B2GP-PLYP-D3(BJ)": 8.92}], "agreement": {"margin": 0.05, "all methods": {"on_each_member's_sign": {"agree": 4, "disagree": 0}, "on_each_pair's_order": {"agree": 4, "disagree": 2}}, "PBE0-D3(BJ) against ωB97M-V": {"on_each_member's_sign": {"agree": 4, "disagree": 0}, "on_each_pair's_order": {"agree": 6, "disagree": 0}, "mean_difference": 0.19, "mean_absolute_difference_as_percent_of_the_mean_size": 2.5, "mean_absolute_difference_in_changes_between_members_as_percent_of_their_mean_size": 3.2}, "r²SCAN-D4 against ωB97M-V": {"on_each_member's_sign": {"agree": 4, "disagree": 0}, "on_each_pair's_order": {"agree": 5, "disagree": 1}, "mean_difference": 0.638, "mean_absolute_difference_as_percent_of_the_mean_size": 8.3, "mean_absolute_difference_in_changes_between_members_as_percent_of_their_mean_size": 39.6}, "B2GP-PLYP-D3(BJ) against ωB97M-V": {"on_each_member's_sign": {"agree": 4, "disagree": 0}, "on_each_pair's_order": {"agree": 4, "disagree": 2}, "mean_difference": 0.533, "mean_absolute_difference_as_percent_of_the_mean_size": 7.1, "mean_absolute_difference_in_changes_between_members_as_percent_of_their_mean_size": 72.9}}}, {"quantity": "the threshold at 0 K of dissociative attachment, with the electron on what remains, in eV", "methods_and_checks": ["A threshold is the least energy that an electron has to bring for the parts at rest, with no barrier or resonance calculated, and a negative one means that the step gives out energy. Single points in PySCF, in a triple-zeta basis with diffuse functions (quadruple zeta for CCSD(T)), on ωB97X-D3(BJ) structures, with a shared spin–orbit shift and, unless the value is vertical, zero-point energy. A member may never have been made. Each ion has the lowest form that any start reached. Other isomers weren't searched for, and may lie lower. Thresholds of attachment aren't checked against measurements."], "members": [{"member": "e⁻ + MnCp(CO)(NCMe) → MnCp(CO)⁻ + MeCN", "note": "MnCp(CO)(NCMe) has 1 further Mn–C contact at a bonding distance (2.03 Å). The methods disagree on the spin of MnCp(CO)(NCMe): the singlet is lower in B2GP-PLYP-D3(BJ), by up to 0.51 eV. The relaxed MnCp(CO)(NCMe) is taken as the triplet in every method. In the reference determinant of B2GP-PLYP-D3(BJ), MnCp(CO)(NCMe) is a mixture of spins (⟨S²⟩ is 2.78, against 2.00 for a pure triplet), which makes B2GP-PLYP-D3(BJ) less sure. Its own record has more doubts.", "ωB97M-V": 0.08, "PBE0-D3(BJ)": 0.08, "r²SCAN-D4": 0.34, "B2GP-PLYP-D3(BJ)": 0.35}, {"member": "e⁻ + CoCp(CO)(NCMe) → CoCp(CO)⁻ + MeCN", "note": "The double hybrid lies 1.07 eV outside the other functionals' range for this value. Either side may be wrong, as where one determinant describes a species badly. The triplet of CoCp(CO)(NCMe) lies too close to its singlet to be sure of its spin. Its own record has more doubts.", "ωB97M-V": -0.47, "PBE0-D3(BJ)": -0.37, "r²SCAN-D4": -0.17, "B2GP-PLYP-D3(BJ)": 0.91}, {"member": "e⁻ + RhCp(CO)(NCMe) → RhCp(CO)⁻ + MeCN", "ωB97M-V": -0.19, "PBE0-D3(BJ)": -0.1, "r²SCAN-D4": -0.13, "B2GP-PLYP-D3(BJ)": -0.15}, {"member": "e⁻ + IrCp(CO)(NCMe) → IrCp(CO)⁻ + MeCN", "note": "IrCp(CO)(NCMe) has 1 further Ir–C contact at a bonding distance (2.06 Å).", "ωB97M-V": 0.2, "PBE0-D3(BJ)": 0.32, "r²SCAN-D4": 0.26, "B2GP-PLYP-D3(BJ)": 0.21}], "agreement": {"margin": 0.05, "all methods": {"on_each_member's_sign": {"agree": 3, "disagree": 1}, "on_each_pair's_order": {"agree": 2, "disagree": 4}}, "PBE0-D3(BJ) against ωB97M-V": {"on_each_member's_sign": {"agree": 4, "disagree": 0}, "on_each_pair's_order": {"agree": 6, "disagree": 0}, "mean_difference": 0.0775, "mean_absolute_difference_as_percent_of_the_mean_size": 33.0, "mean_absolute_difference_in_changes_between_members_as_percent_of_their_mean_size": 16.2}, "r²SCAN-D4 against ωB97M-V": {"on_each_member's_sign": {"agree": 4, "disagree": 0}, "on_each_pair's_order": {"agree": 4, "disagree": 1, "too_close_to_tell": 1}, "mean_difference": 0.17, "mean_absolute_difference_as_percent_of_the_mean_size": 72.3, "mean_absolute_difference_in_changes_between_members_as_percent_of_their_mean_size": 40.4}, "B2GP-PLYP-D3(BJ) against ωB97M-V": {"on_each_member's_sign": {"agree": 3, "disagree": 1}, "on_each_pair's_order": {"agree": 2, "disagree": 4}, "mean_difference": 0.425, "mean_absolute_difference_as_percent_of_the_mean_size": 180.9, "mean_absolute_difference_in_changes_between_members_as_percent_of_their_mean_size": 190.4}}}]}